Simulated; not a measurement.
{"step": "NH3* + I* → NH2* + HI*", "face": "NiAl(110)", "about": "Part of a network of reactions for the thermal atomic layer deposition of NiAl on itself. The slab was cut from the crystal at rev-vdW-DF2's lattice (a = 2.881 Å), and is 6.2 Å thick, with its lowest 50% of atoms held and Al and Ni outermost. In rev-vdW-DF2 it had the lowest surface energy of 8 endings of 5 low-index faces that aren't polar, each in its smallest cell, at chemical potentials midway between those of the film's equilibria with its two neighbouring solids. In rev-vdW-DF2's tests of this slab with Cl, CO and an adatom, a finer k-mesh than the energies' moved an energy of adsorption by up to 0.02 eV (1.2%), a wider cell (where the site was the same) by 0.01 eV (1.1%), and more held layers by 0.04 eV (2.9%), where the percentages are of those energies' mean size.", "method": "Plane-wave PAW DFT in our DFT code. rev-vdW-DF2 made the structures and vibrations, from starts that learned potentials proposed, and r²SCAN+rVV10, optB88-vdW and RPBE are single points on those structures. optB88-vdW is close kin to rev-vdW-DF2, so their agreement shows little, and RPBE has no dispersion, so it binds large fragments too weakly. A star marks what is adsorbed. Each fragment is alone in its cell on a clean face, where a film that grows is crowded and rough. Energies are electronic, with no zero-point energy unless they say so. The slab is Al32Ni32, with its lowest 32 atoms held, in a cell of 0.94 nm² by 22.5 Å, with a dipole correction. Its k-mesh is 2×2 shifted for structures and 3×3 for energies, which are extrapolated from a Gaussian smearing of 0.2 eV. Each energy had a search for lower electronic states. rev-vdW-DF2's also tested for a magnet, and the other methods have spin only where it found one. Wavenumbers are with the slab held still, so by the reduced mass the stretch of a bond to one of its atoms is too low, by up to about half where that atom is much the lighter. Reactants and products are each at their lowest found, and apart, from runs that aren't among those timed here. Atoms count as bonded within 1.22 times the sum of their covalent radii plus 0.1 Å, and hollows of different stacking aren't told apart.", "search": "The learned potential PET-MAD began 18 scans and 40 guesses with the bonds half made, and refined the lowest, which it also tried at 24 other places. Another learned potential climbed from 32 copies of the lowest tops. DFT tried 2 of the lowest paths, and a lower one may exist. Moves between sites and conformers are taken to be faster than the step. One calculator jumped between all these structures, which is the likely cause of any warning on its trajectory's energy.", "known_errors": ["Against 15 barriers of small molecules on Ru, Rh, Ir and NiAl, derived from measurements (three are those of functionals that match molecular beams, one of them RPBE), the mean absolute error was 0.41 eV (46% of the mean size) in rev-vdW-DF2, 0.50 (55%) in r²SCAN+rVV10, 0.35 (39%) in optB88-vdW and 0.16 (18%) in RPBE. On average rev-vdW-DF2 put the 7 from the gas 0.56 eV (77%) too low, the 5 splittings on the surface 0.29 eV (31%) too low and the 3 recombinations 0.28 eV (22%) too high. In rev-vdW-DF2, 29 differences between them of over 0.2 eV (0.87 on average) were 58% off, and 86% had the right sign. So rev-vdW-DF2 missed our pass mark (0.2 eV and 25%, with differences under 50% off and 85% right in sign). RPBE met it. Trends between faces are barely tested. No measured case had a halogen, a precursor or a large ligand, or was on Mo or a silicide.", "A random 162 steps were searched again on PET-MAD alone, about three times as hard and from another seed. In rev-vdW-DF2 its top was over 0.1 eV lower (about 14% of a typical barrier) in 24, and that much higher in 11. Only 10 of the lower ones were converged saddles that lead to the products, and those were at most 0.5 eV lower.", "As a test of the program alone, VASP made r²SCAN+rVV10 single points on the same structures for 1099 steps of smaller fragments without spin. Its barriers differed from our DFT code's by a mean 0.004 eV (0.6% of their mean size), and by at most 0.03."], "outcome": "The top is a saddle that was converged on DFT's forces, with a negative curvature along its mode. DFT relaxations from its two sides gave the structures before and after it. Those could stop at 0.05 eV/Å, so either may be a shelf and no true minimum.", "top_above_the_reactants_eV": {"rev-vdW-DF2": 1.97, "r²SCAN+rVV10": 2.16, "optB88-vdW": 1.91, "RPBE": 2.02, "range": "0.25 eV, 12% of their mean size (0.25 eV without RPBE)"}, "reaction_energy_eV": {"rev-vdW-DF2": 1.67, "r²SCAN+rVV10": 1.95, "optB88-vdW": 1.55, "RPBE": 1.64, "range": "0.40 eV, 23% of their mean size (0.40 eV without RPBE)", "signs": "agree"}, "rates": {"about": "By transition-state theory, at kT/h over the highest in free energy of the top and the two sides, with no tunnelling, diffusion or count of equivalent paths. Where two fragments meet, a constant is per site, and is to be multiplied by both coverages. The adsorbate's atoms vibrate harmonically on a rigid slab, with imaginary modes and those under 50 cm⁻¹ raised to that, which understates the entropy of what is loosely bound.", "°C": [200, 300, 400], "forward": {"rev-vdW-DF2_zero_point_change_to_the_top_eV": -0.17, "rev-vdW-DF2_prefactor_over_the_top_at_300_°C_per_s": "6.0e+11", "log10_rate_constant_per_s": {"rev-vdW-DF2": [-7.4, -4.1, -1.7], "r²SCAN+rVV10": [-9.4, -5.7, -3.1], "optB88-vdW": [-6.7, -3.5, -1.2], "RPBE": [-7.9, -4.4, -2.0], "range": [2.7, 2.2, 1.9], "range_without_RPBE": [2.7, 2.2, 1.9]}}, "backward": {"rev-vdW-DF2_zero_point_change_to_the_top_eV": 0.06, "rev-vdW-DF2_prefactor_over_the_top_at_300_°C_per_s": "1.1e+12", "log10_rate_constant_per_s": {"rev-vdW-DF2": [8.3, 8.9, 9.3], "r²SCAN+rVV10": [9.3, 9.7, 10.0], "optB88-vdW": [7.7, 8.4, 8.9], "RPBE": [7.5, 8.2, 8.8], "range": [1.8, 1.5, 1.2], "range_without_RPBE": [1.6, 1.3, 1.1]}}}, "in_rev-vdW-DF2": {"apart": {"NH3*": "N to 1 Al", "I*": "I to 2 Al and 2 Ni", "HI*": "H to 1 Ni", "NH2*": "N to 2 Al"}, "along_the_path": {"before": {"eV_against_the_top_on_the_structures_mesh": -1.98, "parting_N1–H3_Å": 1.03, "forming_H3–I5_Å": 2.83, "bonded": "N to 1 Al; I to 2 Al and 2 Ni"}, "top": {"eV_against_the_top_on_the_structures_mesh": 0.0, "parting_N1–H3_Å": 1.88, "forming_H3–I5_Å": 1.7, "bonded": "N to 1 Al and 1 Ni"}, "after": {"eV_against_the_top_on_the_structures_mesh": -0.36, "parting_N1–H3_Å": 3.46, "forming_H3–I5_Å": 1.82, "bonded": "N to 1 Al and 1 Ni; H to 1 Ni"}}, "at_the_top": {"bonds_to_the_slab_Å": {"N1–Al(s)": [1.94], "N1–Ni(s)": [2.21]}, "own_bonds_Å": {"N1–H2": 1.02, "N1–H4": 1.02, "H3–I5": 1.7}, "bader_charge_e": -0.65, "bader_charges_e": {"N1": -1.36, "H2": 0.37, "H3": 0.05, "H4": 0.36, "I5": -0.06}, "work_function_eV": {"clean": 4.89, "with_it": 4.42}, "d_band_centre_of_the_bonded_atoms_when_clean_eV": -1.53, "largest_move_of_a_slab_atom_Å": 0.16, "wavenumbers_cm-1": "132i 18 30 68 164 417 428 522 612 667 748 1491 1578 3338 3437", "structure_Å": "N1 0.00 0.00 1.62; H2 -0.90 -0.05 2.10; H3 0.53 -1.57 2.52; H4 0.68 0.48 2.22; I5 1.03 -3.11 3.02; Al(s) 0.42 -1.01 0.03; Ni(s) -0.42 1.37 -0.07"}}, "run_times": ["a search for a fragment's poses with the learned potential PET-MAD (68 atoms): 66 s on 16 vCPUs (AMD EPYC).", "a search for a step's saddles with the learned potential PET-MAD (69 atoms): 1,688 s on 16 vCPUs (AMD EPYC).", "rev-vdW-DF2 search for a saddle and its ends in our DFT code, with the learned potential PET-MAD choosing the steps (69 atoms): 1,061 s on 16 vCPUs (AMD EPYC).", "rev-vdW-DF2 relaxation of a slab in our DFT code (64 atoms): 23 s on 16 vCPUs (AMD EPYC).", "rev-vdW-DF2 single point on a slab in our DFT code, with a search for lower electronic states, 3 runs (64 to 69 atoms): 11 to 214 s each on 16 vCPUs (AMD EPYC).", "r²SCAN+rVV10 single point on a slab in our DFT code, with a search for lower electronic states, 2 runs (64 to 69 atoms): 71 to 144 s each on 16 vCPUs (AMD EPYC).", "optB88-vdW single point on a slab in our DFT code, with a search for lower electronic states, 2 runs (64 to 69 atoms): 18 to 39 s each on 16 vCPUs (AMD EPYC).", "RPBE single point on a slab in our DFT code, with a search for lower electronic states, 2 runs (64 to 69 atoms): 17 to 32 s each on 16 vCPUs (AMD EPYC).", "searches for saddles and their ends with a learned potential, and not DFT (69 atoms): 6 s on one shared H100.", "rev-vdW-DF2 force constants of an adsorbate by finite differences in our DFT code (69 atoms): 405 s on 16 vCPUs (AMD EPYC)."]}